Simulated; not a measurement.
{"formula": "Ni2IrCu", "space_group": "Cmmm", "property": "magnetic moments under pressure", "method": {"name": "r²SCAN, from cells of slightly less and more volume with the shape and atoms relaxed, at 0 K", "program": "dft", "known_error": "In our tests of r²SCAN on three strongly magnetic metals, the net moment's fall with pressure was within 12% of the measured one in two of them, but three times too small in YFe₂, and in 29 crystals whose d ln m/d ln V was 1 or more, another meta-GGA found no magnetic order in half, and typically differed by a factor of two in the rest."}, "notes": ["The values leave out spin–orbit coupling.", "The remaining notes are on the crystal's structure and ground state.", "r²SCAN can give a metal moments that are too large, or that the real one lacks, and can choose the wrong order."], "values": {"log_moment_slope_with_log_volume": 2.25, "hydrostatic_bulk_modulus_GPa": 238}, "structure": {"cell": {"a": 5.128, "b": 7.179, "c": 2.568}, "sites": [["Ni", "4e", 0.25, 0.25, 0], ["Ir", "2c", 0.5, 0, 0.5], ["Cu", "2d", 0, 0, 0.5]], "relaxed_in": "r²SCAN", "starting_structure": "a calculated one from the Alexandria database"}, "ground_state": {"method": "r²SCAN", "program": "dft", "energy_above_hull_meV_per_atom": 43, "magnetic_order": "ferromagnetic"}, "notes_on_the_results": {"notes": ["With 2% less and more volume (steps of 0.02 in ln V), and the shape and atoms relaxed, in the same magnetic order, the pressure changes by +5.00 and −4.52 GPa, which is a bulk modulus of 238 GPa. Each 1% of volume changes a by 0.35%, b by 0.37% and c by 0.28%.", "The integral of the spin density's size, which is 0.39 μB per atom, changes by −4.63% when squeezed and by +4.38% when stretched, so d ln m/d ln V is 2.25. The net moment changes by −0.056 and +0.052 μB per formula unit."]}, "run_times": {"this_property": ["r²SCAN relaxation in a fixed cell, 8 runs (4 atoms, 4,394 k-points, spin-polarised, 1 step): 11 to 27 s each on 16 vCPUs, summing to 2.6 min."]}}